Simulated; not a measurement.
{"formula": "CaNiPd3O8", "space_group": "R-3m", "property": "dielectric response", "method": {"name": "r²SCAN+U (U = 2.4 eV on Ni) finite displacements for the vibrations and the Born charges, by forces and Berry phases, and HSE06 perturbation theory for the electronic permittivity, at 0 K, in its magnetic order and averaged over that order's domains", "program": "dft", "known_error": "In our tests of this method on magnetic insulators in which HSE06 gave a value, most of them with a U, the electronic permittivity was typically 5% from the measured one (12 crystals, whose mean errors reached 10%), and the static one typically 7% (15, many measured at room temperature, whose mean errors reached 21%)."}, "notes": ["The indices and the reflectance, at normal incidence, hold well below the gap and above the vibrations, and the polarisability is by Clausius and Mossotti's relation. A single permittivity is a mean over directions, and the single index and the reflectance follow from the mean electronic permittivity. The principal indices are listed lowest first, and the birefringence is their spread.", "Tensors have x along a and y in the plane of a and b, and a Born tensor is that of the atom at its site's listed position, with a row for each direction of the field. An element's sites are numbered in the structure's order.", "The listed frequencies are harmonic, at Γ and transverse, with each degenerate set given once. Stability away from Γ wasn't calculated.", "The remaining notes are on the crystal's structure and ground state.", "In our tests on oxides of divalent Mn or Ni, the gap in r²SCAN with a U was mostly too narrow, by up to 1.8 eV.", "r²SCAN+U can choose the wrong magnetic order, or give one to a crystal that really has none."], "caution": "Some of these results are doubtful; see the notes after them.", "values": {"static_permittivity": 9.01, "electronic_permittivity": 5.44, "ionic_permittivity": 3.58, "refractive_index": 2.33, "principal_refractive_indices": [1.693, 2.593, 2.593], "birefringence": 0.9, "reflectance_below_the_gap": 0.16, "electronic_polarisability_Å3_per_formula_unit": 24.8, "static_permittivity_tensor": [[11.0, 0, 0], [0, 11.0, 0], [0, 0, 5.09]], "electronic_permittivity_tensor": [[6.72, 0, 0], [0, 6.72, 0], [0, 0, 2.86]], "born_charges_e": [{"site": "Ca", "mean": 2.42, "tensor": [[1.62, 0, 0], [0, 1.62, 0], [0, 0, 4.02]]}, {"site": "Ni", "mean": 2.06, "tensor": [[2.76, 0, 0], [0, 2.76, 0], [0, 0, 0.66]]}, {"site": "Pd", "mean": 3.13, "tensor": [[3.04, 0, 0], [0, 5.52, -0.75], [0, -0.29, 0.83]]}, {"site": "O1", "mean": -1.78, "tensor": [[-2.47, 0, 0], [0, -2.47, 0], [0, 0, -0.41]]}, {"site": "O2", "mean": -1.72, "tensor": [[-1.62, -0.73, -0.01], [-0.73, -2.47, 0], [-0.06, 0.03, -1.06]]}], "infrared_active_frequencies_cm-1": [139, 164, 209, 224, 244, 312, 362, 453, 471, 502, 529, 574, 575, 600], "permittivity_that_each_adds": [0.33, 0.02, 0.04, 0.11, 0.5, 0.19, 0.07, 0.09, 0.09, 0.27, 1.7, 0.03, 0.12, 0.05], "other_optical_frequencies_cm-1": [200, 335, 438, 480, 501, 505, 505, 521, 540, 556], "highest_polar_longitudinal_frequency_cm-1": 647}, "structure": {"cell": {"a": 6.049, "c": 16.507}, "sites": [["Ca", "3a", 0, 0, 0], ["Ni", "3b", 0, 0, 0.5], ["Pd", "9d", 0.5, 0, 0.5], ["O", "6c", 0, 0, 0.227], ["O", "18h", 0.1605, 0.8395, 0.1032]], "relaxed_in": "r²SCAN+U (U = 2.4 eV on Ni)", "starting_structure": "a calculated one, made by putting other elements into a structure from the Materials Project or the Crystallography Open Database and relaxing it with the learned potential PET-OMat"}, "ground_state": {"method": "r²SCAN+U", "program": "dft", "energy_above_hull_meV_per_atom": 1, "magnetic_order": "antiferromagnetic"}, "notes_on_the_results": {"notes": ["Those differ slightly, which adds to the error of any difference between the runs, and can by itself fail a check.", "Perturbation theory here doesn't take r²SCAN with spin, so the electronic permittivity is HSE06's, on the same structure. The field's k-mesh was a little too coarse. So HSE06's response is corrected by half of the change that PBEsol+U shows from that mesh to a converged one, since HSE06's electronic permittivity changed by about that share in our tests. Uncorrected, the mean electronic permittivity is 5.40.", "Of the 3.58 that the ions add to the mean permittivity, 1.70 comes from the vibration at 529 cm⁻¹ (kinetic energy 81% O and 19% Pd), 0.50 from that at 244 cm⁻¹ (81% Ca) and 0.33 from that at 139 cm⁻¹ (69% Ca and 25% Pd). The polar vibrations' mean frequency, weighted by what each adds and taken over inverse squares, is 299 cm⁻¹.", "The lowest optical vibration's kinetic energy is 69% Ca and 25% Pd, and the highest one's 77% O and 23% Pd.", "The structure's symmetry forbids piezoelectricity.", "For comparison, the crystal was relaxed again and calculated wholly in PBEsol, with a U of 6.2 eV on Ni. Its volume there is 0.7% smaller. Its gap on the k-mesh is then 1.59 eV. That gives a mean electronic permittivity of 6.03 and a static one of 9.41, with the lowest vibration at 138 cm⁻¹. That relaxation, and any run in PBEsol with phonons or Berry phases, count in this record's times, but not in its values."]}, "run_times": {"this_property": ["r²SCAN+U finite-difference Γ-point phonons with their ground state (26 atoms, 50 k-points, spin-polarised): 15 min on 16 vCPUs (AMD EPYC).", "r²SCAN+U single point with Berry-phase polarisation, 24 runs (26 atoms, 75 k-points, spin-polarised): 31 to 68 s each on 16 vCPUs (AMD EPYC), summing to 21 min.", "HSE06 single point (26 atoms, 15 k-points, spin-polarised): 54 s on 16 vCPUs (AMD EPYC).", "HSE06 DFPT permittivity and Born charges with their ground state (26 atoms, 15 k-points, spin-polarised): 35 min on 32 vCPUs (AMD EPYC).", "PBEsol+U single point (26 atoms, 30 k-points, spin-polarised): 23 s on 4 vCPUs (AMD EPYC).", "PBEsol+U single point, 2 runs (26 atoms, 108 k-points, spin-polarised): 21 to 24 s each on 16 vCPUs (AMD EPYC).", "PBEsol+U single point with band energies, 6 runs (26 atoms, 108 k-points, spin-polarised): from 33 s (bands at 45 k-points) to 64 s (bands at 78 k-points) on 16 vCPUs (AMD EPYC), summing to 4.2 min.", "PBEsol+U DFPT permittivity and Born charges with their ground state (26 atoms, 15 k-points, spin-polarised): 2.5 min on 16 vCPUs (AMD EPYC).", "PBEsol+U DFPT permittivity and Born charges with their ground state (26 atoms, 50 k-points, further k-points of its own for the field's response, spin-polarised): 2.2 min on 16 vCPUs (AMD EPYC).", "PBEsol+U relaxation (26 atoms, 30 k-points, spin-polarised, 6 steps): 20 s on 16 vCPUs (AMD EPYC).", "PBEsol+U DFPT Γ-point phonons, permittivity and Born charges with their ground state (26 atoms, 64 k-points, further k-points of its own for the field's response, spin-polarised): 4.0 min on 16 vCPUs (AMD EPYC).", "Together these used 32 vCPU-hours."]}}